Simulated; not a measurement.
{"formula": "FrRb2Au3Sb2", "space_group": "R-3m", "property": "Mössbauer parameters", "of": {"nucleus": "121Sb"}, "method": {"name": "r²SCAN+rVV10", "program": "dft", "known_error": "In our tests its isomer shifts missed 16 measured ones by 0.5 mm/s on average, and its quadrupole couplings missed 83 measured ones of various elements, three of them Sb's, by 10% in the median."}, "notes": ["The parameters are for atoms at rest. Velocities are for the γ ray of 37.13 keV. The coupling is eQVzz, for the ground level's tabulated quadrupole moment Q of −543 mb (Stone, IAEA, INDC(NDS)-0833, 2021).", "The isomer shift is against InSb, from the density at the nucleus by a straight line that is fitted to the measured shifts of 16 sites. In our tests that line put InSb itself at +0.47 mm/s, and not at zero. How well it ranks similar crystals hasn't been tested.", "Spin–orbit coupling is left out, which can move the gradients at and beside Au and Sb. In our tests it moved some heavy elements' by next to nothing, and Bi's in Bi₂Se₃ by over half.", "The remaining notes are on the crystal's structure and ground state.", "Nearly all the compounds of Fr from which the hull is built are copies of like elements' compounds, so a missing competing phase is likelier than usual.", "The gap in r²SCAN+rVV10 is typically 20 to 30% too narrow, by our tests."], "values": {"sites": {"Sb": {"isomer_shift_mm_per_s": 0.84, "quadrupole_coupling_mm_per_s": -0.16, "Vzz_1e21_V_per_m2": 0.37, "asymmetry": 0, "Vzz_axis": "along c"}}}, "structure": {"cell": {"a": 6.511, "c": 21.9}, "sites": [["Fr", "3a", 0, 0, 0], ["Rb", "6c", 0, 0, 0.4197], ["Au", "9d", 0.5, 0, 0.5], ["Sb", "6c", 0, 0, 0.2527]], "relaxed_in": "r²SCAN+rVV10", "starting_structure": "a guess, made by putting other elements into another crystal's structure, with its cell estimated from like compounds, by learned potentials and a fit to DFT's volumes"}, "ground_state": {"method": "r²SCAN+rVV10", "program": "dft", "energy_above_hull_meV_per_atom": 0, "magnetic_order": "none"}, "notes_on_the_results": {"notes": ["By Löwdin's projections, Sb's valence shell holds 1.73 s and 4.21 p electrons, of which the p orbital along the axis of Vzz holds 1.38 electrons, and the two across it 1.41 each on average. These counts move charge from anions to cations, so they compare only between sites with like neighbours, and to about 0.03 electron. In our tests an imbalance of under 0.2 electron followed the gradient poorly. In a few test crystals an s electron was worth about −19 mm/s of shift, and a p electron +1."]}, "run_times": {"this_property": ["r²SCAN+rVV10 single point with electric field gradients (8 atoms, 196 k-points): 45 s on 4 vCPUs (Intel Xeon).", "r²SCAN+rVV10 single point (8 atoms, 196 k-points): 46 s on 4 vCPUs (Intel Xeon).", "Together these used 6.1 vCPU-minutes."]}}